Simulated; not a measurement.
{"formula": "Ba3ThSe7", "space_group": "Imm2", "property": "the gap in a hybrid whose share of exact exchange follows the crystal's screening", "method": {"name": "a dielectric-dependent hybrid, starting from the crystal as relaxed in r²SCAN+rVV10", "program": "dft", "run_in": "DD-r²SCANH with spin–orbit coupling", "in_general": "DD-r²SCANH is r²SCAN with a share 1/ε∞ of exact exchange at every range. Elements beyond Ni bring spin–orbit coupling, except beside some lanthanides. Zero-point motion, narrowing wide gaps by up to 1 eV, is omitted. Allowing for both, over 39 solids (Riemelmoser et al., 2026, Nat. Commun. 17, 8323) its mean error was 0.1 eV for gaps under 4.5 eV and 0.4 above. HSE06 rivals it only below 2 eV. The DFT code gives the permittivity and the levels, and our own scripts find the band edges among them.", "caveats": ["This hybrid has no fitted number, but its authors chose r²SCAN as its base by agreement with measured band gaps, and this crystal may have been among those compared."]}, "caution": "Some of these results are doubtful; see the notes after them.", "values": {"band_gap_by_DD-r²SCANH_in_eV": 2.09, "excess_of_the_least_direct_gap_over_the_band_gap_by_DD-r²SCANH_in_eV": 0.03, "electronic_permittivity_by_r²SCAN": 5.92}, "structure": {"cell": {"a": 5.825, "b": 12.484, "c": 9.534}, "sites": [["Ba", "2a", 0, 0, 0], ["Ba", "4d", 0, 0.2605, 0.2917], ["Th", "2b", 0, 0.5, 0.9072], ["Se", "2a", 0, 0, 0.3493], ["Se", "4c", 0.2955, 0, 0.699], ["Se", "4d", 0, 0.2664, 0.9479], ["Se", "4d", 0, 0.4046, 0.6113]], "relaxed_in": "r²SCAN+rVV10", "starting_structure": "a calculated one from the Materials Project"}, "notes_on_the_results": {"notes": ["The DFT code calculated the crystal as relaxed in r²SCAN+rVV10, with no atom moved, in the dielectric-dependent hybrid DD-r²SCANH, which here is r²SCAN with 16.9% exact exchange at every range.", "That share is the inverse of the electronic permittivity, which by perturbation theory in r²SCAN is 5.92, the mean of the principal values 5.83, 5.83 and 6.11.", "Band gap in DD-r²SCANH, with spin–orbit coupling: 2.09 eV, indirect, from a point near k = (0.56, 0, 0) to the zone-boundary point k = (0.5, 0.5, 0). At their nearest, the two edges' k-points lie 0.26 Å⁻¹ apart. The least direct gap is 2.12 eV, at a point near k = (0.5, 0, 0). Without the coupling the band gap is 2.15 eV. The change that the coupling makes was found on a coarser k-mesh. Here k is in the reciprocal axes of the conventional cell.", "This crystal may have f levels at a band edge. None of the solids behind this hybrid's stated error does, so its error here may be larger."]}, "run_times": {"this_calculation": ["r²SCAN DFPT permittivity and Born charges with their ground state (11 atoms, 72 k-points, further k-points of its own for the field's response): 35 s on 16 vCPUs (AMD EPYC).", "r²SCAN-based global hybrid single point with band energies, 2 runs (11 atoms): 66 s (16 k-points, bands at 5 k-points) and 2.7 min (45 k-points, bands at 8 k-points) on 16 vCPUs (AMD EPYC).", "r²SCAN+SOC single point with band energies (11 atoms, 24 k-points, with a search for the band edges over many further k-points): 35 s on 16 vCPUs (AMD EPYC).", "r²SCAN-based global hybrid+SOC single point with band energies (11 atoms, 16 k-points, bands at 2 k-points): 3.4 min on 32 vCPUs (AMD EPYC).", "Together these used 3.1 vCPU-hours."]}}